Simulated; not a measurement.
{"formula": "In4As3P", "space_group": "P-43m", "property": "core-level binding energy in X-ray photoemission", "of": {"line": "P 2p3/2"}, "method": {"name": "HSE06 without the valence electrons' spin–orbit coupling, with a core electron taken out of one atom in a supercell of 32 atoms, and the valence electrons relaxed (ΔSCF)", "program": "dft", "known_error": "In our tests without moments, this calculation in HSE06 missed 25 measured lines of B to Ti by 0.45 eV on average, mostly on the low side."}, "notes": ["The hole leaves the supercell charged. The DFT code adds 0.18 eV for its periodic images, with the electrons' permittivity of 12.1 that it gives in r²SCAN.", "Counted from the valence band's top, an energy tells as much of that top as of the atom's charge, and a spectrum that is counted from the Fermi level would lie higher.", "The energies are the calculation's own, with no measured line to set their scale. In the supercell, the DFT code's search for a lower state of the electrons was off. Satellites, vibrations and surfaces are left out."], "caution": "The crystal's structure or ground state is in some doubt; see the notes after the results.", "structure": {"cell": {"a": 6.032}, "sites": [["In", "4e", 0.246, 0.246, 0.246], ["As", "3c", 0, 0.5, 0.5], ["P", "1a", 0, 0, 0]], "relaxed_in": "r²SCAN+rVV10", "starting_structure": "an ordered model of a disordered alloy, made by putting other elements into a structure from the Materials Project or the Crystallography Open Database and relaxing it with the learned potential PET-OMat"}, "values": {"binding_energy_from_the_valence_band_top_eV": 127.91, "counted_from": "the valence band's top"}, "ground_state": {"method": "r²SCAN+rVV10", "program": "dft", "energy_above_hull_meV_per_atom": 3, "magnetic_order": "none"}, "notes_on_the_results": {"notes": ["The same calculation in plain r²SCAN gives 129.92 eV. Part of that difference is the core's own, and alike in all of the element's crystals.", "The remaining notes are on the crystal's structure and ground state.", "In r²SCAN+rVV10, a gap as narrow as this crystal's is often half the real one, or less."]}, "run_times": {"this_property": ["HSE06 single point (8 atoms, 32 k-points): 10 s on 16 vCPUs (AMD EPYC).", "r²SCAN DFPT permittivity and Born charges with their ground state (8 atoms, 128 k-points, 686-point k-mesh for the density and further k-points of its own for the field's response): 25 s on 16 vCPUs (AMD EPYC).", "pydefect, image-charge correction: 1 s on 4 vCPUs (AMD EPYC).", "HSE06 ΔSCF core-level binding energy from a ground state and a spin-polarised core-hole run (32 atoms, 2×2×2 k-mesh): 8.9 min on 16 vCPUs (AMD EPYC).", "r²SCAN+rVV10 single point (8 atoms, 32 k-points): 6 s on 4 vCPUs (Intel Xeon).", "r²SCAN single point (8 atoms, 32 k-points): 7 s on 4 vCPUs (AMD EPYC).", "r²SCAN ΔSCF core-level binding energy from a ground state and a spin-polarised core-hole run (32 atoms, 2×2×2 k-mesh): 23 s on 16 vCPUs (AMD EPYC).", "Together these used 2.7 vCPU-hours."]}}